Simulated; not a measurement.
{"formula": "InZr2(PO4)3", "space_group": "R-3c", "property": "band gap under pressure", "method": {"name": "r²SCAN, from cells of slightly less and more volume with the shape and atoms relaxed, at 0 K", "program": "dft", "known_error": "In our tests of r²SCAN on nine mostly stiff crystals without moments, the gap's dE/d ln V was on average 1.0 eV from the measured one and its dE/dP 7 meV per GPa, though a soft crystal's error per GPa can be many times that."}, "notes": ["The remaining notes are on the crystal's structure and ground state.", "The gap in r²SCAN is typically 20 to 30% too narrow, by our tests."], "caution": "Some of these results are doubtful; see the notes after them.", "structure": {"cell": {"a": 8.738, "c": 24.357}, "sites": [["In", "6b", 0, 0, 0], ["Zr", "12c", 0, 0, 0.1506], ["P", "18e", 0.2858, 0, 0.25], ["O", "36f", 0.0261, 0.2005, 0.9019], ["O", "36f", 0.0491, 0.2122, 0.2002]], "relaxed_in": "r²SCAN", "starting_structure": "a guess, made by putting other elements into another crystal's structure, and relaxing or resizing it with learned potentials"}, "values": {"gap_slope_with_pressure_meV_per_GPa": 7.8, "gap_slope_with_log_volume_eV": -0.97, "least_direct_gap_slope_with_log_volume_eV": -1.13, "hydrostatic_bulk_modulus_GPa": 126}, "ground_state": {"method": "r²SCAN", "program": "dft", "energy_above_hull_meV_per_atom": 0, "band_gap_eV": 4.37, "magnetic_order": "none"}, "notes_on_the_results": {"notes": ["With 2% less and more volume (steps of 0.02 in ln V), and the shape and atoms relaxed, the pressure changes by +2.60 and −2.42 GPa, which is a bulk modulus of 126 GPa. Each 1% of volume changes a by 0.39% and c by 0.22%.", "The r²SCAN gap changes by +17 meV when squeezed and by −22 meV when stretched, so dE/d ln V is −0.97 eV and dE/dP is 7.8 meV per GPa.", "The least direct gap changes by +22 meV when squeezed and by −24 meV when stretched, so its dE/d ln V is −1.13 eV and its dE/dP is 9.0 meV per GPa.", "A slope of under 1 eV in the volume is within the method's error, so even its sign is unsure."]}, "run_times": {"this_property": ["r²SCAN relaxation in a fixed cell, 7 runs (36 atoms, 108 k-points): from 12 s (1 step) to 43 s (7 steps) on 16 vCPUs (AMD EPYC), summing to 3.2 min.", "r²SCAN single point with band energies, 3 runs (36 atoms, 25 k-points, bands at 25 k-points): 9 to 13 s each on 16 vCPUs (AMD EPYC), summing to 34 s.", "Together these used 60 vCPU-minutes."]}}